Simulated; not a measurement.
{"step": "MoCp(CO)2(NO)* + O* → Mo(cyclo[CCHCHCHCH])(CO)2(NO)* + OH*", "abbreviations": {"Cp": "cyclopentadienyl, C5H5"}, "face": "Mo(321)", "about": "Part of a network of reactions for the thermal atomic layer deposition of Mo on itself. The slab was cut from the crystal at rev-vdW-DF2's lattice (a = 3.149 Å), and is 8.2 Å thick, with its lowest 45% of atoms held. It has narrow (110) terraces, between close-packed steps. In rev-vdW-DF2's tests of this slab with Cl, CO and an adatom, a finer k-mesh than the energies' moved an energy of adsorption by up to 0.02 eV (0.9%), a wider cell (where the site was the same) by 0.010 eV (0.5%), and more held layers by 0.007 eV (0.4%), where the percentages are of those energies' mean size.", "method": "Plane-wave PAW DFT in our DFT code. rev-vdW-DF2 made the structures and vibrations, from starts that learned potentials proposed, and r²SCAN+rVV10, optB88-vdW and RPBE are single points on those structures. optB88-vdW is close kin to rev-vdW-DF2, so their agreement shows little, and RPBE has no dispersion, so it binds large fragments too weakly. A star marks what is adsorbed. Each fragment is alone in its cell on a clean face, where a film that grows is crowded and rough. Energies are electronic, with no zero-point energy unless they say so. The slab is Mo99, with its lowest 45 atoms held, in a cell of 1.67 nm² by 25 Å, with a dipole correction. Its k-mesh is 2×2 shifted for structures and 2×2 shifted for energies, which are extrapolated from a Gaussian smearing of 0.2 eV. Each energy had a search for lower electronic states. rev-vdW-DF2's also tested for a magnet, and the other methods have spin only where it found one. Wavenumbers are with the slab held still, so by the reduced mass the stretch of a bond to one of its atoms is too low, by up to about half where that atom is much the lighter. Reactants and products are each at their lowest found, and apart, from runs that aren't among those timed here. For a metal complex that any cycle doses, a whole silane, H2, O2, O3 and N2O, that is only among the forms in which it lands from the gas. Atoms count as bonded within 1.22 times the sum of their covalent radii plus 0.1 Å, and hollows of different stacking aren't told apart.", "search": "The learned potential PET-MAD began 18 scans and 40 guesses with the bonds half made, and refined the lowest, which it also tried at 24 other places. Another learned potential climbed from 32 copies of the lowest tops. DFT tried 4 of the lowest paths, and a lower one may exist. Moves between sites and conformers are taken to be faster than the step. One calculator jumped between all these structures, which is the likely cause of any warning on its trajectory's energy.", "known_errors": ["Against 15 barriers of small molecules on Ru, Rh, Ir and NiAl, derived from measurements (three are those of functionals that match molecular beams, one of them RPBE), the mean absolute error was 0.41 eV (46% of the mean size) in rev-vdW-DF2, 0.50 (55%) in r²SCAN+rVV10, 0.35 (39%) in optB88-vdW and 0.16 (18%) in RPBE. On average rev-vdW-DF2 put the 7 from the gas 0.56 eV (77%) too low, the 5 splittings on the surface 0.29 eV (31%) too low and the 3 recombinations 0.28 eV (22%) too high. In rev-vdW-DF2, 29 differences between them of over 0.2 eV (0.87 on average) were 58% off, and 86% had the right sign. So rev-vdW-DF2 missed our pass mark (0.2 eV and 25%, with differences under 50% off and 85% right in sign). RPBE met it. Trends between faces are barely tested. No measured case had a halogen, a precursor or a large ligand, or was on Mo or a silicide.", "In all 26 whole reactions that were checked against tabulated enthalpies (of metal halides, carbonyls and RuO₄), all four methods put the way from the gaseous precursor to the film too far uphill, by a mean 1.6 to 1.9 eV a molecule (47% to 57% of the mean size). Their spread doesn't show this error, and how it's shared among the steps is unknown.", "A random 162 steps were searched again on PET-MAD alone, about three times as hard and from another seed. In rev-vdW-DF2 its top was over 0.1 eV lower (about 14% of a typical barrier) in 24, and that much higher in 11. Only 10 of the lower ones were converged saddles that lead to the products, and those were at most 0.5 eV lower.", "As a test of the program alone, VASP made r²SCAN+rVV10 single points on the same structures for 1099 steps of smaller fragments without spin. Its barriers differed from our DFT code's by a mean 0.004 eV (0.6% of their mean size), and by at most 0.03."], "outcome": "The top is a saddle that was converged on DFT's forces, with a negative curvature along its mode. DFT relaxations from its two sides gave the structures before and after it. Those could stop at 0.05 eV/Å, so either may be a shelf and no true minimum.", "top_above_the_reactants_eV": {"rev-vdW-DF2": 2.01, "r²SCAN+rVV10": 2.11, "optB88-vdW": 2.12, "RPBE": 2.12, "range": "0.11 eV, 5% of their mean size (0.11 eV without RPBE)"}, "reaction_energy_eV": {"rev-vdW-DF2": 0.23, "r²SCAN+rVV10": 0.16, "optB88-vdW": 0.39, "RPBE": 0.27, "range": "0.23 eV, 88% of their mean size (0.23 eV without RPBE)", "signs": "agree"}, "rates": {"about": "By transition-state theory, at kT/h over the highest in free energy of the top and the two sides, with no tunnelling, diffusion or count of equivalent paths. Where two fragments meet, a constant is per site, and is to be multiplied by both coverages. The adsorbate's atoms vibrate harmonically on a rigid slab, with imaginary modes and those under 50 cm⁻¹ raised to that, which understates the entropy of what is loosely bound.", "°C": [200, 300, 400], "forward": {"rev-vdW-DF2_zero_point_change_to_the_top_eV": -0.17, "rev-vdW-DF2_prefactor_over_the_top_at_300_°C_per_s": "5.4e+12", "log10_rate_constant_per_s": {"rev-vdW-DF2": [-6.9, -3.4, -1.0], "r²SCAN+rVV10": [-7.9, -4.3, -1.7], "optB88-vdW": [-8.0, -4.4, -1.8], "RPBE": [-8.0, -4.4, -1.8], "range": [1.1, 1.0, 0.8], "range_without_RPBE": [1.1, 1.0, 0.8]}}, "backward": {"rev-vdW-DF2_zero_point_change_to_the_top_eV": -0.08, "rev-vdW-DF2_prefactor_over_the_top_at_300_°C_per_s": "6.2e+12", "log10_rate_constant_per_s": {"rev-vdW-DF2": [-5.3, -2.2, 0.0], "r²SCAN+rVV10": [-7.1, -3.7, -1.2], "optB88-vdW": [-4.8, -1.7, 0.4], "RPBE": [-6.0, -2.7, -0.5], "range": [2.3, 2.0, 1.6], "range_without_RPBE": [2.3, 2.0, 1.6]}}}, "in_rev-vdW-DF2": {"apart": {"MoCp(CO)2(NO)*": "Mo to 5 Mo; C to 3 Mo; O to 2 Mo (×3); C to 4 Mo; N to 3 Mo", "O*": "O to 3 Mo", "Mo(cyclo[CCHCHCHCH])(CO)2(NO)*": "Mo to 6 Mo; C to 2 Mo (×3); C to 1 Mo (×2); C to 3 Mo; O to 1 Mo (×3); C to 4 Mo; N to 2 Mo", "OH*": "O to 2 Mo"}, "along_the_path": {"before": {"eV_against_the_top_on_the_structures_mesh": -1.6, "parting_C2–H3_Å": 1.09, "forming_H3–O18_Å": 2.23, "bonded": "Mo to 5 Mo; C to 3 Mo; O to 2 Mo (×3); C to 4 Mo; O to 3 Mo; N to 3 Mo"}, "top": {"eV_against_the_top_on_the_structures_mesh": 0.0, "parting_C2–H3_Å": 1.5, "forming_H3–O18_Å": 1.14, "bonded": "Mo to 5 Mo; C to 1 Mo; H to 1 Mo; C to 3 Mo; O to 2 Mo (×3); C to 4 Mo; O to 3 Mo; N to 3 Mo"}, "after": {"eV_against_the_top_on_the_structures_mesh": -0.36, "parting_C2–H3_Å": 2.66, "forming_H3–O18_Å": 0.97, "bonded": "Mo to 5 Mo; C to 1 Mo (×2); C to 3 Mo; O to 2 Mo (×3); C to 4 Mo; O to 3 Mo; N to 3 Mo"}}, "at_the_top": {"bonds_to_the_slab_Å": {"Mo1–Mo(s)": [2.85, 2.97, 2.99, 2.99, 3.0], "C2–Mo(s)": [2.44], "H3–Mo(s)": [2.15], "C12–Mo(s)": [2.17, 2.2, 2.39], "O13–Mo(s)": [2.14, 2.29], "C14–Mo(s)": [2.11, 2.21, 2.25, 2.31], "O15–Mo(s)": [2.2, 2.28, 2.33], "N16–Mo(s)": [2.04, 2.14, 2.5], "O17–Mo(s)": [2.11, 2.27], "O18–Mo(s)": [1.89, 2.32]}, "own_bonds_Å": {"Mo1–C2": 2.3, "Mo1–C4": 2.29, "C2–C4": 1.45, "Mo1–C6": 2.33, "C4–C6": 1.43, "Mo1–C8": 2.34, "C6–C8": 1.42, "Mo1–C10": 2.31, "C2–C10": 1.44, "C8–C10": 1.43, "Mo1–C12": 2.15, "C12–O13": 1.38, "Mo1–C14": 2.13, "C14–O15": 1.41, "Mo1–N16": 2.11, "N16–O17": 1.48, "H3–O18": 1.14}, "bader_charge_e": -4.38, "bader_charges_e": {"Mo1": 1.25, "C2": -0.41, "C4": -0.14, "C6": -0.12, "C8": -0.12, "C10": -0.16, "C12": -0.29, "O13": -1.07, "C14": -0.43, "O15": -1.05, "N16": -0.78, "O17": -0.73, "O18": -1.1}, "work_function_eV": {"clean": 4.46, "with_it": 4.25}, "d_band_centre_of_the_bonded_atoms_when_clean_eV": -0.18, "largest_move_of_a_slab_atom_Å": 0.34, "wavenumbers_cm-1": "911i 69 106 131 136 140 153 175 192 235 247 293 296 305 322 336 355 364 381 410 425 455 458 498 522 533 579 584 607 630 634 810 813 825 836 844 879 899 905 985 1010 1036 1052 1111 1155 1269 1309 1360 1386 1443 2966 3127 3138 3149", "structure_Å": "Mo1 0.00 0.00 1.32; C2 0.09 -1.95 2.54; H3 -0.71 -3.19 2.24; C4 -0.94 -1.09 3.11; H5 -2.00 -1.30 3.10; C6 -0.33 0.09 3.63; H7 -0.84 0.94 4.08; C8 1.07 0.00 3.41; H9 1.82 0.76 3.64; C10 1.32 -1.25 2.75; H11 2.33 -1.65 2.54; C12 1.88 0.68 0.53; O13 3.06 0.44 1.21; C14 -1.42 -1.16 0.25; O15 -2.81 -1.12 0.50; N16 -1.23 1.66 0.89; O17 -2.23 2.58 1.49; O18 -1.53 -3.77 1.71; Mo(s) -0.04 -0.80 -1.57; Mo(s) -2.06 0.72 -0.72; Mo(s) 0.32 2.16 -0.51; Mo(s) 2.33 -1.42 0.10; Mo(s) -0.04 -2.76 0.25; Mo(s) 2.32 0.61 -1.60; Mo(s) 4.77 -0.04 0.02; Mo(s) -2.45 -2.22 -1.46; Mo(s) -4.53 -0.49 -0.70; Mo(s) -1.59 3.99 0.06; Mo(s) -3.99 2.50 0.07; Mo(s) -2.34 -4.47 0.14"}}, "notes": ["Whatever has over nine atoms other than H is in a wider cell than the rest. Each energy is taken against its own cell's clean slab."], "doubts": ["Some of these results are doubtful; see the notes after them."], "notes_on_the_results": {"doubts": ["Mo(cyclo[CCHCHCHCH])(CO)2(NO)* has a ring that lies on the slab, and holds its Mo by only one carbon, so it's well on the way to splitting."]}, "run_times": ["a search for a fragment's poses with the learned potential PET-MAD (116 atoms): 891 s on 16 vCPUs (AMD EPYC).", "a search for a step's saddles with the learned potential PET-MAD (117 atoms): 1,347 s on 16 vCPUs (AMD EPYC).", "rev-vdW-DF2 search for a saddle and its ends in our DFT code, with the learned potential PET-MAD choosing the steps, 2 runs (117 atoms): 952 to 3,316 s each on 16 vCPUs (AMD EPYC).", "rev-vdW-DF2 relaxation of a slab in our DFT code (99 atoms): 82 s on 16 vCPUs (AMD EPYC).", "rev-vdW-DF2 single point on a slab in our DFT code, with a search for lower electronic states, 3 runs (99 to 117 atoms): 57 to 800 s each on 16 vCPUs (AMD EPYC).", "r²SCAN+rVV10 single point on a slab in our DFT code, with a search for lower electronic states, 2 runs (99 to 117 atoms): 197 to 243 s each on 16 vCPUs (AMD EPYC).", "optB88-vdW single point on a slab in our DFT code, with a search for lower electronic states, 2 runs (99 to 117 atoms): 65 to 90 s each on 16 vCPUs (AMD EPYC).", "RPBE single point on a slab in our DFT code, with a search for lower electronic states, 2 runs (99 to 117 atoms): 51 to 56 s each on 16 vCPUs (AMD EPYC).", "searches for saddles and their ends with a learned potential, and not DFT (117 atoms): 47 s on one shared H100.", "rev-vdW-DF2 force constants of an adsorbate by finite differences in our DFT code, 3 runs (117 atoms): 1,066 to 1,190 s each on 16 vCPUs (AMD EPYC)."]}